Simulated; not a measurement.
{"formula": "TaVO4", "space_group": "P2/c", "property": "band gap", "method": {"name": "HSE06, without phonons or spin–orbit coupling, but for the values that name the coupling", "program": "dft", "known_error": "In our tests on seven magnetic oxides of Ti or V, HSE06's gap was 0.9 to 2.2 eV wider than the measured one."}, "notes": ["Whether the gap is direct is judged in the zone of the magnetic cell, which is twice as large as the crystal's primitive cell and folds its bands.", "Excitations within a partly filled d shell can absorb light far below this gap.", "That is with the moments along c, and is only an estimate, since a magnet's band edges may be other states in the two methods.", "The remaining notes are on the crystal's structure and ground state.", "r²SCAN+U can choose the wrong magnetic order, or give one to a crystal that really has none."], "values": {"band_gap_eV": 3.02, "gap_type": "indirect", "least_direct_gap_eV": 3.06, "band_gap_with_spin_orbit_eV": 3.02, "sizes_of_the_largest_moments_within_atomic_spheres_μB": {"V": 1.54}}, "structure": {"cell": {"a": 4.642, "b": 5.591, "c": 5.062, "beta": 91.29}, "sites": [["Ta", "2e", 0, 0.1758, 0.25], ["V", "2f", 0.5, 0.6532, 0.25], ["O", "4g", 0.224, 0.1158, 0.5813], ["O", "4g", 0.2688, 0.3832, 0.091]], "relaxed_in": "r²SCAN+U (U = 1 eV on V)", "starting_structure": "a calculated one from the Alexandria database"}, "ground_state": {"method": "r²SCAN+U", "program": "dft", "energy_above_hull_meV_per_atom": 0, "band_gap_eV": 1.52, "band_gap_with_spin_orbit_eV": 1.52, "magnetic_order": "antiferromagnetic"}, "notes_on_the_results": {"notes": ["Spin–orbit coupling doesn't change the gap in r²SCAN+U on this structure, and so is taken not to change HSE06's."]}, "run_times": {"this_property": ["HSE06 single point with band energies (24 atoms, 36 k-points, bands at 10 k-points, spin-polarised): 68 s on 16 vCPUs (AMD EPYC)."]}}